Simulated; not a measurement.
{"formula": "Ba2MgB6O12", "space_group": "R-3", "property": "point defect", "of": {"defect": "interstitial O"}, "method": {"name": "HSE06 supercell at one k-point, with the atoms held where r²SCAN left them after a search in PBEsol, and corrected for its size", "program": "VASP 6.6.1, with our DFT code for the band gap and the permittivities, and pydefect 0.10.1 for the correction"}, "notes": ["Charges from +2 to −2 were calculated, in a supercell of 84 atoms whose images lie 9.9 Å apart. There, at one mean-value k-point, away from Γ, VASP relaxed 17 defect structures with PBEsol, and then, with r²SCAN, the best at each charge that the defect held. A relaxation stops, often at its first step in the second functional, once it is predicted to gain under 4 meV more in the first or 8 meV in the second, and that gain is counted. One that runs out of steps may have up to 50 meV left. The size correction (after Kumagai and Oba) uses a static permittivity of 6.5 to 7.8 by axis.", "Only its likeliest places were calculated, so a lower one may have been missed. Only the nearest neighbours are listed, so longer bonds may be left out.", "The remaining notes are on the crystal's structure and ground state.", "The gap in r²SCAN is typically 20 to 30% too narrow, by our tests."], "caution": "Some of these results are doubtful; see the notes after them.", "values": {"host_band_gap_eV": 7.19, "stable_charges": [2, 0, -2], "further_charges_may_be_stable": true, "transition_levels": [{"charges": "+2/0", "above_valence_band_eV": 0.2, "below_conduction_band_eV": 6.99}, {"charges": "0/-2", "above_valence_band_eV": 2.8, "below_conduction_band_eV": 4.39}]}, "structure": {"cell": {"a": 7.079, "c": 16.611}, "sites": [["Ba", "6c", 0, 0, 0.2114], ["Mg", "3a", 0, 0, 0], ["B", "18f", 0.0563, 0.2245, 0.5885], ["O", "18f", 0.005, 0.7674, 0.0794], ["O", "18f", 0.0534, 0.2153, 0.4113]], "relaxed_in": "r²SCAN", "starting_structure": "a measured one from the Crystallography Open Database"}, "ground_state": {"method": "r²SCAN", "program": "our DFT code", "energy_above_hull_meV_per_atom": 0, "magnetic_order": "none"}, "notes_on_the_results": {"notes": ["VASP then ran HSE06 on five of the defect's structures and on the perfect cell, with the atoms held. Those are the states that were stable in r²SCAN or might become so, and the hybrid hasn't tested any other charge. The valence-band top is the perfect cell's highest level, moved by r²SCAN's step from its k-point to the true top, and the gap of 7.2 eV is HSE06's by our DFT code.", "As the Fermi level rises through the gap, the defect's charge goes from +2 to 0, then −2. (+2/0) lies 0.20 eV above the valence-band top and 6.99 eV below the conduction-band bottom. It takes more than one electron at once, but there the charge +1 lies 0.02 eV higher, so near that a negative U isn't shown. (0/−2) lies 2.80 eV above the valence-band top and 4.39 eV below the conduction-band bottom. It takes more than one electron at once (negative U), and there the charge −1 lies 0.15 eV higher.", "Counting from the valence-band top, the study from r²SCAN's energies, in the same gap, has (+2/+1) at 0.01 eV; (+1/0) at 0.36 eV; (0/−1) at 2.74 eV; (−1/−2) at 2.79 eV.", "At a charge of −2, it has 2 B at 1.48 Å, and one O atom has moved 0.9 Å away from it. At a charge of 0, it has 1 B at 1.47 Å and 1 O at 1.52 Å. At a charge of +2, it has 2 O at 1.48 Å, and 2 O atoms have moved 0.6 to 0.7 Å off their sites.", "At a charge of +2, HSE06 leaves a force of 1.3 eV/Å, net of any in the perfect cell, on an atom, so that state might gain up to some tenths of an eV by relaxing.", "That near the valence-band top, and at so high a charge, (+2/0) may not lie in the gap at all, given the error of the correction for the cell's size.", "In the study in r²SCAN, the last hole at a charge of +2 is bound hardly more deeply, if at all, than one that traps itself in the perfect crystal, which gains 0.90 eV with its self-interaction avoided. So it may belong or pass to the host, and that charge may not be stable. HSE06 often makes so wide a gap too narrow, by a few tenths of an eV or, in the widest, by over 2 eV, so levels may lie further from one edge or both than is given, and one just inside the true gap may be missed."], "on_the_method": {"known_error": "This sort of defect wasn't checked systematically, but donors' levels deeper than 0.1 eV were 0.3 eV from measured ones on average, and anion vacancies' 0.5 eV."}}, "run_times": {"this_property": ["Our DFT code, r²SCAN single point (21 atoms, 50 k-points): 8 s on 4 vCPUs (AMD EPYC).", "Our DFT code, HSE06 single point with band energies (21 atoms, 3×3×3 k-mesh, bands at 2 k-points): 46 s on 16 vCPUs (AMD EPYC).", "Our DFT code, r²SCAN single point with band energies (21 atoms, 80 k-points, bands at 4 k-points): 15 s on 4 vCPUs (AMD EPYC).", "Our DFT code, r²SCAN DFPT Γ-point phonons, permittivity and Born charges with their ground state (21 atoms, 50 k-points, further k-points of its own for the field's response): 28 s on 16 vCPUs (AMD EPYC).", "pydefect, finite-size charge corrections, 20 runs: 2 to 3 s each on 4 vCPUs, summing to 49 s.", "Its runs, timed or not, include those on the perfect crystal, and the semilocal search for the defect's structures."]}}